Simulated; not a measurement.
{"formula": "C3H10Cd2N2Se2", "space_group": "Cmc2_1", "property": "band gap", "method": {"name": "HSE06, without phonons or spin–orbit coupling, but for the values that name the coupling", "program": "dft", "known_error": "In our tests on 150 semiconductors to which it gave 1 to 4 eV, HSE06 missed the measured gap by 0.3 eV on average, and was up to about 1 eV too narrow in ionic ones."}, "notes": ["In our tests on 16 gaps under 4 eV, HSE06 with the coupling was 0.2 eV narrower than measured on average, and it can be 1 eV narrower in an ionic crystal.", "Coordinates of k are in the reciprocal axes of the conventional cell."], "values": {"band_gap_eV": 3.4, "gap_type": "direct", "valence_top_at": "zone-boundary point k = (1, 0, 0)", "conduction_bottom_at": "zone-boundary point k = (1, 0, 0)", "least_direct_gap_eV": 3.4, "band_gap_with_spin_orbit_eV": 3.3}, "structure": {"cell": {"a": 20.59, "b": 6.852, "c": 6.744}, "sites": [["N", "8b", 0.1224, 0.1885, 0], ["H", "4a", 0, 0.0124, 0], ["H", "4a", 0, 0.2047, 0.1745], ["H", "8b", 0.0605, 0.2254, 0.7596], ["H", "8b", 0.0599, 0.4166, 0.9327], ["H", "8b", 0.1258, 0.2182, 0.1482], ["H", "8b", 0.1276, 0.0409, 0.9844], ["Cd", "8b", 0.21, 0.3489, 0.8524], ["C", "4a", 0, 0.1719, 0.0152], ["C", "8b", 0.0605, 0.2573, 0.9187], ["Se", "8b", 0.1798, 0.2956, 0.4757]], "relaxed_in": "r²SCAN+rVV10", "starting_structure": "a measured one from the Crystallography Open Database"}, "ground_state": {"method": "r²SCAN+rVV10", "program": "dft", "energy_above_hull_meV_per_atom": 54, "band_gap_eV": 2.77, "magnetic_order": "none"}, "notes_on_the_results": {"notes": ["The gap with spin–orbit coupling is HSE06's, less the 0.10 eV that the coupling takes from the gap in r²SCAN on this structure."]}, "run_times": {"this_property": ["HSE06 single point with band energies (38 atoms, 24 k-points, bands at 1 k-point): 60 s on 16 vCPUs (AMD EPYC).", "r²SCAN single point (38 atoms, 24 k-points): 24 s on 4 vCPUs (AMD EPYC).", "r²SCAN single point (38 atoms, 100 k-points): 25 s on 16 vCPUs (AMD EPYC).", "r²SCAN single point with band energies, 2 runs (38 atoms, 24 k-points): 14 s (bands at 9 k-points) and 23 s (bands at 47 k-points) on 16 vCPUs (AMD EPYC).", "r²SCAN+SOC single point with band energies (38 atoms, 24 k-points, with a search for the band edges over many further k-points): 2.1 min on 16 vCPUs (AMD EPYC).", "Together these used 68 vCPU-minutes.", "Of these, the runs added for a study of the band edges with spin–orbit coupling (methods run: r²SCAN, r²SCAN+SOC) used 52 vCPU-minutes.", "A calculation may also rest on runs that weren't added for it."]}}